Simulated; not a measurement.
{"formula": "Sm2ReO5", "space_group": "P4/n", "property": "dielectric response", "method": {"name": "r²SCAN perturbation theory, at 0 K", "program": "our DFT code", "known_error": "In our tests against measurements, in r²SCAN, electronic permittivities over 5, in transition metals' compounds, were typically 16% too high (12 crystals), and static ones under 20 in those compounds were 13% off (10, mostly measured at room temperature); in oxides with 4f in the core, three electronic ones were within 7% and four static ones under 30 were 1 to 22% off."}, "notes": ["In our tests on crystals that have gaps under 1.5 eV and no Pb or Bi, the electronic permittivity was up to 40% off.", "The indices and the reflectance, at normal incidence, hold well below the gap and above the vibrations, and the polarisability is by Clausius and Mossotti's relation. A single permittivity is a mean over directions, and the single index and the reflectance follow from the mean electronic permittivity. The principal indices are listed lowest first, and the birefringence is their spread.", "Tensors have x along a and y in the plane of a and b, and a Born tensor is that of the atom at its site's listed position, with a row for each direction of the field. An element's sites are numbered in the structure's order.", "The listed frequencies are harmonic, at Γ and transverse, with each degenerate set given once. Stability away from Γ wasn't calculated.", "The values leave out spin–orbit coupling.", "The remaining notes are on the crystal's structure and ground state.", "Sm is calculated as trivalent, with its 4f electrons held in the core, so their moment and levels are left out. Its PAW file is pslibrary's, regenerated with an added f projector that was set by agreement with VASP.", "Sm's empty 4f level may really lie below the conduction band, and narrow the gap.", "The gap in r²SCAN is typically 20 to 30% too narrow, by our tests.", "With spin–orbit coupling a gap in r²SCAN is usually too narrow, so it needn't be nearer the real one than the gap without.", "The ground state's values with spin–orbit coupling are our DFT code's without it, plus the changes that VASP finds in r²SCAN, since our DFT code can't add it with our PAW files that hold 4f electrons in the core."], "caution": "Some of these results are doubtful; see the notes after them.", "values": {"static_permittivity": 18.1, "electronic_permittivity": 5.03, "ionic_permittivity": 13.1, "refractive_index": 2.24, "principal_refractive_indices": [2.243, 2.243, 2.243], "birefringence": 0.001, "reflectance_below_the_gap": 0.147, "electronic_polarisability_Å3_per_formula_unit": 14.7, "static_permittivity_tensor": [[19.7, 0, 0], [0, 19.7, 0], [0, 0, 14.9]], "electronic_permittivity_tensor": [[5.03, 0, 0], [0, 5.03, 0], [0, 0, 5.03]], "born_charges_e": [{"site": "Sm", "mean": 4.1, "tensor": [[4.23, -0.28, 0.11], [-0.31, 4.08, -0.09], [-0.22, 0.01, 4.0]]}, {"site": "Re1", "mean": 3.84, "tensor": [[5.56, 0.13, 0], [-0.13, 5.56, 0], [0, 0, 0.42]]}, {"site": "Re2", "mean": 3.67, "tensor": [[5.28, -0.07, 0], [0.07, 5.28, 0], [0, 0, 0.45]]}, {"site": "O1", "mean": -2.8, "tensor": [[-2.68, -0.2, 0], [0.2, -2.68, 0], [0, 0, -3.03]]}, {"site": "O2", "mean": -2.61, "tensor": [[-2.63, 0.08, 0], [-0.08, -2.63, 0], [0, 0, -2.59]]}, {"site": "O3", "mean": -2.35, "tensor": [[-3.24, 0.6, -0.77], [0.62, -2.3, 0.26], [-1.1, 0.45, -1.5]]}, {"site": "O4", "mean": -2.28, "tensor": [[-3.15, -0.51, 0.28], [-0.53, -2.39, 0.18], [0.78, 0.51, -1.31]]}], "infrared_active_frequencies_cm-1": [93, 96, 109, 131, 139, 160, 166, 227, 257, 261, 286, 306, 311, 324, 345, 382, 408, 409, 470, 550, 582, 628, 684, 773], "permittivity_that_each_adds": [1.05, 2.06, 0.13, 0.02, 0.73, 0.01, 2.54, 0.02, 0.03, 0.19, 1.71, 0.02, 0.11, 0.4, 1.69, 0.56, 0.0, 0.51, 0.32, 0.02, 0.68, 0.12, 0.15, 0.01], "other_optical_frequencies_cm-1": [66, 91, 97, 103, 107, 110, 119, 129, 142, 160, 160, 165, 190, 191, 212, 246, 270, 272, 273, 279, 282, 289, 290, 292, 332, 334, 343, 374, 399, 423, 453, 458, 466, 475, 507, 563, 571, 579, 591, 628, 640, 670, 698, 779], "highest_polar_longitudinal_frequency_cm-1": 776}, "structure": {"origin_choice": 2, "cell": {"a": 8.633, "c": 5.76}, "sites": [["Sm", "8g", 0.0996, 0.6078, 0.2495], ["Re", "2c", 0.25, 0.25, 0.1537], ["Re", "2c", 0.25, 0.25, 0.5411], ["O", "2a", 0.25, 0.75, 0], ["O", "2b", 0.25, 0.75, 0.5], ["O", "8g", 0.0504, 0.3411, 0.1005], ["O", "8g", 0.0507, 0.1605, 0.6029]], "relaxed_in": "r²SCAN", "starting_structure": "a calculated one from the Materials Project"}, "ground_state": {"method": "r²SCAN", "program": "our DFT code", "energy_above_hull_meV_per_atom": 0, "magnetic_order_without_4f_moments": "none"}, "notes_on_the_results": {"notes": ["The least direct gap is only 1.13 eV in r²SCAN, whose gaps are usually too narrow, so the electronic permittivity and the figures that grow with it may be too large. In our tests r²SCAN's ε∞ was 7% above measurement in GaAs, but 29% in Cu₂O, whose band edge has d states.", "Of the 13.1 that the ions add to the mean permittivity, 2.54 comes from the vibration at 166 cm⁻¹ (kinetic energy 46% Sm, 41% Re and 13% O), 2.06 from that at 96 cm⁻¹ (45% Re, 42% Sm and 13% O) and 1.71 from that at 286 cm⁻¹ (88% O). The lowest vibration that adds 0.1 or more is at 93 cm⁻¹ (78% Sm and 17% Re), and adds 1.05. The polar vibrations' mean frequency, weighted by what each adds and taken over inverse squares, is 155 cm⁻¹.", "The lowest optical vibration's kinetic energy is 52% Sm and 41% Re, and the highest one's 99% O.", "The structure's symmetry forbids piezoelectricity.", "The remaining notes are on the crystal's structure and ground state.", "The ground state's band edges weren't searched for again with spin–orbit coupling, so its gap with that may be too wide."]}, "run_times": {"this_property": ["Our DFT code, r²SCAN DFPT Γ-point phonons, permittivity and Born charges with their ground state (32 atoms, 54 k-points, 96-point k-mesh for the field's response in a reduced basis): 2.3 h on 16 vCPUs (Intel Xeon)."]}}